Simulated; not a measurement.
{"formula": "MgMn2(PO4)2F2", "space_group": "P-1", "property": "refractive index and optical absorption", "method": {"name": "r²SCAN+U by independent particles, moved to HSE06's gap, without excitons, local fields, phonons or spin–orbit coupling", "program": "dft", "known_error": "We have no test on magnets, and in our tests on 54 other crystals with direct gaps over 1.2 eV, it missed the refractive index measured below the gap by 3% on average."}, "notes": ["In a magnet one shift for all transitions is crude, and those within an ion's own shell, which colour many such crystals, are missing.", "The onsets share the error of HSE06's gap. In our tests on 44 magnetic insulators of 3d metals, HSE06 missed the measured gap, mostly an edge of absorption, by 0.7 eV on average, and was usually too wide.", "The remaining notes are on the crystal's structure and ground state.", "In our tests on oxides, the gap in r²SCAN with a U missed measured ones by 0.5 eV on average, and was about as often too wide as too narrow.", "r²SCAN+U can choose the wrong magnetic order, or give one to a crystal that really has none."], "caution": "The crystal's structure or ground state is in some doubt; see the notes after the results.", "structure": {"cell": {"a": 5.084, "b": 5.345, "c": 7.204, "alpha": 109.44, "beta": 106.89, "gamma": 91.3}, "sites": [["Mg", "1a", 0, 0, 0], ["Mn", "1c", 0, 0.5, 0], ["Mn", "1f", 0.5, 0, 0.5], ["P", "2i", 0.3951, 0.5924, 0.745], ["O", "2i", 0.1919, 0.6776, 0.8738], ["O", "2i", 0.3037, 0.317, 0.0982], ["O", "2i", 0.341, 0.2888, 0.6483], ["O", "2i", 0.3483, 0.7459, 0.5985], ["F", "2i", 0.134, 0.8858, 0.2357]], "relaxed_in": "r²SCAN+U (U = 1.7 eV on Mn)", "starting_structure": "a calculated one from the Materials Project"}, "values": {"refractive_index_at_long_wavelengths": 1.75, "electronic_permittivity": 3.07, "refractive_index_at_589_nm": 1.8, "refractive_index_at_589_nm_by_polarisation": {"at 58° from c": 1.67, "at 36° from a": 1.82, "at 36° from b": 1.91}, "birefringence_at_long_wavelengths": 0.2, "birefringence_at_589_nm": 0.241, "abbe_number": 19, "onset_of_direct_absorption_at_1_per_μm_eV": 3.44, "onset_above_band_gap_eV": 0.12, "onset_of_direct_absorption_at_10_per_μm_eV": 3.9, "direct_absorption_at_589_nm_per_μm": 0, "efficiency_of_an_ideal_solar_cell_0.5_μm_thick_by_direct_absorption_percent": 1.2}, "ground_state": {"method": "r²SCAN+U", "program": "dft", "energy_above_hull_meV_per_atom": 55, "magnetic_order": "antiferromagnetic"}, "notes_on_the_results": {"notes": ["Every transition is moved up by 1.63 eV, which makes the least direct gap 3.39 eV, as in HSE06. The band gap in HSE06 is 3.32 eV, and without phonons nothing is absorbed between the two.", "The transition across r²SCAN+U's least direct gap is forbidden or nearly so: its Kane energy 2|p|²/m is under 0.01 eV. No transition at that point up to 3.0 eV higher has a mean Kane energy of 1 eV.", "Some polarisation reaches 1 per μm at 3.41 eV, and at 3.94 eV all of them do, a spread of 0.53 eV. The first polarisation lies at 26° from c and the last at 58° from a, 86° apart. In between, the strongest absorption falls back to 0.98 per μm, at 3.66 eV.", "Up to 10 eV, the mean ε₂, smoothed, has peaks of 2.0 at 4.7 eV, 2.1 at 6.8 eV and 1.2 at 9.4 eV.", "The remaining notes are on the crystal's structure and ground state.", "Learned potentials relaxed some other structures of this formula and put them higher, and DFT didn't calculate them, so one may still be lower."]}, "run_times": {"this_property": ["HSE06 single point with band energies (30 atoms, 24 k-points, bands at 5 k-points, spin-polarised): 80 s on 16 vCPUs (AMD EPYC).", "r²SCAN+U single point with independent-particle optics, 2 runs (30 atoms, 120 k-points, spin-polarised): 2.0 min (1 k-point for the optics, 61 empty bands) and 48 min (100 empty bands) on 16 vCPUs (AMD EPYC).", "Together these used 14 vCPU-hours."]}}